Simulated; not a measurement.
{"step": "cyclo[CH2CH2CH2CH2CH2]* → cyclo[CH2CH2CH2CH2CH]* + H*", "face": "Ir(100)", "about": "Part of a network of reactions for the thermal atomic layer deposition of Ir on itself. The slab was cut from the crystal at rev-vdW-DF2's lattice (a = 3.859 Å), and is 7.7 Å thick, with its lowest 60% of atoms held. In rev-vdW-DF2 its surface energy is 22% above that of the lowest face that was tried, (111). In rev-vdW-DF2's tests of this slab with Cl, CO and an adatom, a finer k-mesh than the energies' moved an energy of adsorption by up to 0.009 eV (0.5%), a wider cell (where the site was the same) by 0.02 eV (0.9%), and more held layers by 0.06 eV (3.3%), where the percentages are of those energies' mean size. This face is as it was cut. A real clean Ir(100) takes on a denser, nearly hexagonal top layer, which many adsorbates undo, and which wasn't calculated.", "method": "Plane-wave PAW DFT in our DFT code. rev-vdW-DF2 made the structures and vibrations, from starts that learned potentials proposed, and r²SCAN+rVV10, optB88-vdW and RPBE are single points on those structures. optB88-vdW is close kin to rev-vdW-DF2, so their agreement shows little, and RPBE has no dispersion, so it binds large fragments too weakly. A star marks what is adsorbed. Each fragment is alone in its cell on a clean face, where a film that grows is crowded and rough. Energies are electronic, with no zero-point energy unless they say so. The slab is Ir80, with its lowest 48 atoms held, in a cell of 1.19 nm² by 27.5 Å, with a dipole correction. Its k-mesh is 2×2 shifted for structures and 3×3 shifted for energies, which are extrapolated from a Gaussian smearing of 0.2 eV. Each energy had a search for lower electronic states. rev-vdW-DF2's also tested for a magnet, and the other methods have spin only where it found one. Wavenumbers are with the slab held still, so by the reduced mass the stretch of a bond to one of its atoms is too low, by up to about half where that atom is much the lighter. Reactants and products are each at their lowest found, and apart, from runs that aren't among those timed here. Free molecules and solids were relaxed in rev-vdW-DF2 too, in cells and meshes of their own, and each method has one cutoff for them and the slab. Atoms count as bonded within 1.22 times the sum of their covalent radii plus 0.1 Å, and hollows of different stacking aren't told apart.", "search": "The learned potential PET-MAD began 18 scans and 40 guesses with the bonds half made, and refined the lowest, which it also tried at 24 other places. Another learned potential climbed from 32 copies of the lowest tops. DFT tried 4 of the lowest paths, and a lower one may exist. Moves between sites and conformers are taken to be faster than the step. One calculator jumped between all these structures, which is the likely cause of any warning on its trajectory's energy.", "known_errors": ["Against 15 barriers of small molecules on Ru, Rh, Ir and NiAl, derived from measurements (three are those of functionals that match molecular beams, one of them RPBE), the mean absolute error was 0.41 eV (46% of the mean size) in rev-vdW-DF2, 0.50 (55%) in r²SCAN+rVV10, 0.35 (39%) in optB88-vdW and 0.16 (18%) in RPBE. On average rev-vdW-DF2 put the 7 from the gas 0.56 eV (77%) too low, the 5 splittings on the surface 0.29 eV (31%) too low and the 3 recombinations 0.28 eV (22%) too high. In rev-vdW-DF2, 29 differences between them of over 0.2 eV (0.87 on average) were 58% off, and 86% had the right sign. So rev-vdW-DF2 missed our pass mark (0.2 eV and 25%, with differences under 50% off and 85% right in sign). RPBE met it. Trends between faces are barely tested. No measured case had a halogen, a precursor or a large ligand, or was on Mo or a silicide.", "A random 162 steps were searched again on PET-MAD alone, about three times as hard and from another seed. In rev-vdW-DF2 its top was over 0.1 eV lower (about 14% of a typical barrier) in 24, and that much higher in 11. Only 10 of the lower ones were converged saddles that lead to the products, and those were at most 0.5 eV lower.", "As a test of the program alone, VASP made r²SCAN+rVV10 single points on the same structures for 1099 steps of smaller fragments without spin. Its barriers differed from our DFT code's by a mean 0.004 eV (0.6% of their mean size), and by at most 0.03."], "outcome": "The top is a saddle that was converged on DFT's forces, with a negative curvature along its mode. DFT relaxations from its two sides gave the structures before and after it. Those could stop at 0.05 eV/Å, so either may be a shelf and no true minimum.", "top_above_the_reactants_eV": {"rev-vdW-DF2": 0.39, "r²SCAN+rVV10": 0.32, "optB88-vdW": 0.47, "RPBE": 0.53, "range": "0.21 eV, 49% of their mean size (0.15 eV without RPBE)"}, "top_above_the_free_molecule_eV": {"rev-vdW-DF2": -0.3, "r²SCAN+rVV10": -0.53, "optB88-vdW": -0.28, "RPBE": 0.83, "range": "1.36 eV, 280% of their mean size (0.25 eV without RPBE)", "signs": "differ, but only by RPBE's"}, "reaction_energy_eV": {"rev-vdW-DF2": -0.41, "r²SCAN+rVV10": -0.58, "optB88-vdW": -0.3, "RPBE": -0.13, "range": "0.45 eV, 127% of their mean size (0.28 eV without RPBE)", "signs": "agree"}, "rates": {"about": "By transition-state theory, at kT/h over the highest in free energy of the top and the two sides, with no tunnelling, diffusion or count of equivalent paths. Where two fragments meet, a constant is per site, and is to be multiplied by both coverages. The adsorbate's atoms vibrate harmonically on a rigid slab, with imaginary modes and those under 50 cm⁻¹ raised to that, which understates the entropy of what is loosely bound.", "°C": [200, 300, 400], "forward": {"rev-vdW-DF2_zero_point_change_to_the_top_eV": -0.08, "rev-vdW-DF2_prefactor_over_the_top_at_300_°C_per_s": "6.0e+12", "log10_rate_constant_per_s": {"rev-vdW-DF2": [9.4, 10.0, 10.5], "r²SCAN+rVV10": [10.1, 10.7, 11.0], "optB88-vdW": [8.6, 9.3, 9.9], "RPBE": [8.0, 8.8, 9.5], "range": [2.1, 1.9, 1.5], "range_without_RPBE": [1.5, 1.4, 1.1]}}, "backward": {"rev-vdW-DF2_zero_point_change_to_the_top_eV": 0.06, "rev-vdW-DF2_prefactor_over_the_top_at_300_°C_per_s": "3.7e+13", "log10_rate_constant_per_s": {"rev-vdW-DF2": [4.4, 6.0, 7.2], "r²SCAN+rVV10": [3.3, 5.2, 6.5], "optB88-vdW": [4.7, 6.3, 7.4], "RPBE": [6.0, 7.3, 8.3], "range": [2.7, 2.1, 1.8], "range_without_RPBE": [1.4, 1.1, 0.9]}}, "from_the_gas": {"about": "Of an ideal gas that is trapped at every collision, and then either leaves or takes this step, on 15 sites a nm².", "collisions_per_site_and_s_at_10_Pa": [9600.0, 8800.0, 8100.0], "log10_chance_per_collision": {"rev-vdW-DF2": [-0.1, -0.3, -0.5], "r²SCAN+rVV10": [0.0, 0.0, 0.0], "optB88-vdW": [-0.1, -0.4, -0.6], "RPBE": [-11.3, -9.8, -8.8], "range": [11.3, 9.8, 8.8], "range_without_RPBE": [0.1, 0.4, 0.6]}}}, "in_rev-vdW-DF2": {"apart": {"cyclo[CH2CH2CH2CH2CH2]*": "no bond to the slab", "cyclo[CH2CH2CH2CH2CH]*": "C to 1 Ir", "H*": "H to 2 Ir"}, "along_the_path": {"before": {"eV_against_the_top_on_the_structures_mesh": -0.38, "parting_C1–H2_Å": 1.14, "bonded": "no bond to the slab"}, "top": {"eV_against_the_top_on_the_structures_mesh": 0.0, "parting_C1–H2_Å": 1.5, "bonded": "C to 1 Ir; H to 1 Ir"}, "after": {"eV_against_the_top_on_the_structures_mesh": -0.61, "parting_C1–H2_Å": 2.67, "bonded": "C to 2 Ir; H to 2 Ir; H to 1 Ir"}}, "at_the_top": {"bonds_to_the_slab_Å": {"C1–Ir(s)": [2.35], "H2–Ir(s)": [1.71]}, "own_bonds_Å": {"C1–C4": 1.53, "C4–C7": 1.55, "C7–C10": 1.55, "C1–C13": 1.53, "C10–C13": 1.53}, "bader_charge_e": 0.08, "bader_charges_e": {"C1": -0.12, "C4": 0.03, "C7": 0.03, "C10": 0.02, "C13": 0.04}, "work_function_eV": {"clean": 5.81, "with_it": 5.01}, "d_band_centre_of_the_bonded_atoms_when_clean_eV": -2.02, "largest_move_of_a_slab_atom_Å": 0.1, "wavenumbers_cm-1": "808i 35 42 63 75 137 194 235 376 577 634 688 731 802 860 873 884 894 983 997 1036 1044 1125 1135 1155 1186 1225 1250 1263 1292 1294 1387 1407 1425 1444 1749 2794 2862 2907 2940 2946 2949 2980 2989 3003", "structure_Å": "C1 0.00 0.00 2.45; H2 -0.01 1.03 1.35; H3 0.17 -1.08 2.39; C4 -1.32 0.39 3.10; H5 -2.17 0.39 2.38; H6 -1.57 -0.38 3.85; C7 -1.09 1.78 3.75; H8 -1.72 2.55 3.26; H9 -1.38 1.76 4.81; C10 0.41 2.09 3.57; H11 0.86 2.57 4.46; H12 0.56 2.80 2.73; C13 1.07 0.75 3.23; H14 2.03 0.85 2.68; H15 1.28 0.17 4.14; Ir(s) 0.04 -0.13 0.10"}}, "notes": ["In RPBE the reactant lies above the free molecule at this structure, so that method's rates here mean little.", "No barrier was sought between the gas and its adsorbed state."], "run_times": ["a search for a fragment's poses with the learned potential PET-MAD (95 atoms): 581 s on 16 vCPUs (AMD EPYC).", "a search for a step's saddles with the learned potential PET-MAD (95 atoms): 1,382 s on 16 vCPUs (AMD EPYC).", "rev-vdW-DF2 search for a saddle and its ends in our DFT code, with the learned potential PET-MAD choosing the steps, 2 runs (95 atoms): 757 to 2,049 s each on 16 vCPUs (AMD EPYC, Intel Xeon).", "rev-vdW-DF2 relaxation of a slab in our DFT code (80 atoms): 58 s on 16 vCPUs (Intel Xeon).", "rev-vdW-DF2 single point on a slab in our DFT code, with a search for lower electronic states, 3 runs (80 to 95 atoms): 70 to 1,310 s each on 16 vCPUs (AMD EPYC, Intel Xeon).", "r²SCAN+rVV10 single point on a slab in our DFT code, with a search for lower electronic states, 2 runs (80 to 95 atoms): 229 to 261 s each on 16 vCPUs (AMD EPYC).", "optB88-vdW single point on a slab in our DFT code, with a search for lower electronic states, 2 runs (80 to 95 atoms): 65 to 67 s each on 16 vCPUs (AMD EPYC).", "RPBE single point on a slab in our DFT code, with a search for lower electronic states, 2 runs (80 to 95 atoms): 49 to 53 s each on 16 vCPUs (AMD EPYC).", "searches for saddles and their ends with a learned potential, and not DFT (95 atoms): 27 s on one shared H100.", "rev-vdW-DF2 force constants of an adsorbate by finite differences in our DFT code, 3 runs (95 atoms): 781 to 1,353 s each on 16 vCPUs (AMD EPYC, Intel Xeon)."]}